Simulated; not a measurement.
{"formula": "Fe2Co5Pt5", "space_group": "C2/m", "property": "Bader charges", "method": {"name": "r²SCAN, with Bader's analysis of the density", "program": "our DFT code", "known_error": "In our tests on over 100 crystals, our DFT code's and VASP's mean charges of an element differed by 0.01 e in the median, and by about 0.3 e at most, in perchlorates, where our DFT code's match a calculation with all the electrons."}, "notes": ["Sites are numbered by element in the order of the structure's list, and are given only where an element's atoms differ by 0.05 e or more.", "A Bader charge is not an oxidation state: in a salt it's usually smaller, and in an alloy it also counts how the atoms share the space.", "Our own script averages the atoms' charges, and gives any maximum of the density on a bond between two like atoms of a non-metal or metalloid to those atoms.", "Electrons between the atoms, as in an electride, count as an atom's unless the density has a maximum there.", "The values leave out spin–orbit coupling.", "The remaining notes are on the crystal's structure and ground state.", "r²SCAN puts the magnetic metals Cr, Fe and Co too low in energy beside many of their compounds, so one that has been made can seem unstable, most of all where that element is among its competing phases.", "r²SCAN can give a metal moments that are too large, or that the real one lacks, and can choose the wrong order."], "values": {"mean_charges_e": {"Fe": 0.75, "Co": 0.36, "Pt": -0.66}, "charges_of_unlike_sites_e": {"Co1": 0.54, "Co2": 0.36, "Co3": 0.28, "Pt1": -0.8, "Pt2": -0.58, "Pt3": -0.67}, "mean_basin_volumes_Å3": {"Fe": 9.8, "Co": 10.5, "Pt": 17.2}}, "structure": {"cell": {"a": 13.315, "b": 2.747, "c": 9.444, "beta": 113.82}, "sites": [["Fe", "4i", 0.0521, 0, 0.7552], ["Co", "2a", 0, 0, 0], ["Co", "4i", 0.1793, 0, 0.5205], ["Co", "4i", 0.2963, 0, 0.2545], ["Pt", "2d", 0, 0.5, 0.5], ["Pt", "4i", 0.3373, 0, -0.0036], ["Pt", "4i", 0.3791, 0, 0.737]], "relaxed_in": "r²SCAN", "starting_structure": "a calculated one from the Alexandria database"}, "ground_state": {"method": "r²SCAN", "program": "our DFT code", "energy_above_hull_meV_per_atom": 80, "magnetic_order": "ferromagnetic"}, "run_times": {"this_property": ["Our DFT code, r²SCAN single point with Bader charges (12 atoms, 576 k-points, spin-polarised): 76 s on 16 vCPUs (AMD EPYC)."]}}